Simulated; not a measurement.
{"formula": "TiIrPdZn", "space_group": "I-4m2", "property": "orbital make-up of the electronic states", "method": {"name": "r²SCAN, with Löwdin's projections of the states", "program": "our DFT code", "known_error": "In our tests on 61 crystals, our DFT code and VASP agreed within 0.05 eV on a centre and 1 point on a share nine times in ten, but another choice of orbitals often changes a share by 10 to 60% of itself, and typically moves a centre by 0.1 eV, or by 0.3 for an early metal's d and 0.7 for a metal's p."}, "notes": ["Our DFT code projects the states on free atoms' orbitals, made orthogonal by Löwdin's method, and our own script averages over energy, so counts and shares are approximate.", "A shell's centre is the mean energy of the middle 80% of its filled states, over all its element's atoms, and its marks are the means around their 10% and 90% points. Its count includes its share of the bonds, so a formally empty shell has one too.", "In our tests against measurement (in arXiv:1505.05245 and arXiv:2007.11150), r²SCAN put the d states of Zn and Cd 1.6 to 3.2 eV too high.", "Energies are from the Fermi level, and states are counted down to −12 eV, or −17 for Ti 3d and Zn 3d. A shell may have gaps between its marks, so its centre is a mean and needn't be a level. Weight in a distant band can pull a mark far out, and the centre too.", "Densities of states are of both spins, and are converged to about 5%, except beside narrow peaks and in dips. Those at the Fermi level are averaged over about 0.1 eV, so beside a steep edge they take in its tail.", "The rest of the states lies in shells that aren't named, such as most elements' outer s, or in no orbital, as between the atoms. Most metals' empty p shells aren't projected on, so their neighbours' counts and shares take in part of that weight.", "These states are calculated without spin–orbit coupling, which would split Ir 5d."], "values": {"filled_shells": {"Ti 3d": {"electrons_per_atom": 2.9, "centre_eV": -2.68, "lower_mark_eV": -5.5, "upper_mark_eV": -0.5}, "Ir 5d": {"electrons_per_atom": 8.2, "centre_eV": -3.02, "lower_mark_eV": -5.3, "upper_mark_eV": -1.6}, "Pd 4d": {"electrons_per_atom": 9.3, "centre_eV": -3.96, "lower_mark_eV": -5.7, "upper_mark_eV": -2.0}, "Zn 3d": {"electrons_per_atom": 10.0, "centre_eV": -7.45, "lower_mark_eV": -7.6, "upper_mark_eV": -6.6}}, "states_at_the_fermi_level_per_eV_per_atom": 0.32, "mean_states_per_eV_per_atom_in_ranges_from_the_fermi_level": {"−1.5 to 0 eV": 0.42, "−0.3 to 0 eV": 0.32, "0 to 0.3 eV": 0.36, "0 to 1.5 eV": 0.65}, "shares_at_the_fermi_level_percent": {"Ti 3d": 49, "Ir 5d": 15, "Pd 4d": 9, "Zn 3d": 1, "the rest": 27}, "states_at_the_fermi_level_per_eV_per_atom_of_its_element": {"Ti 3d": 0.63, "Ir 5d": 0.19, "Pd 4d": 0.12, "Zn 3d": 0.009}}, "structure": {"cell": {"a": 4.063, "c": 6.936}, "sites": [["Ti", "2a", 0, 0, 0], ["Ir", "2c", 0, 0.5, 0.25], ["Pd", "2d", 0, 0.5, 0.75], ["Zn", "2b", 0, 0, 0.5]], "relaxed_in": "r²SCAN", "starting_structure": "a calculated one from the Alexandria database"}, "ground_state": {"method": "r²SCAN", "program": "our DFT code", "energy_above_hull_meV_per_atom": 61, "magnetic_order": "none"}, "notes_on_the_results": {"notes": ["Within 1.5 eV of the Fermi level the density of states, per eV and atom and averaged over about 0.1 eV, is highest (1.52) at the upper end of that range. Within 1.5 eV of the Fermi level it is lowest (0.32) at −0.10 eV."]}, "run_times": {"this_property": ["Our DFT code, r²SCAN single point with density of states (4 atoms, 10×10×10 k-mesh, 19×19×19 k-mesh for the density of states): 43 s on 4 vCPUs (AMD EPYC)."]}}